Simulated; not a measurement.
{"reaction": "TaBr5 → TaBr4 + Br", "what": "Loss of Br from tantalum pentabromide as a radical, in the gas", "about": "Each species is calculated as one uncharged molecule in vacuum, in its lowest form found, whatever its form in a real solid, liquid or vapour. Molecules are chosen to fill series, and some have never been made.", "series": ["Loss of Br from MBr5 as a radical, in the gas", "Loss of X from TaX5 as a radical, in the gas", "Loss of Br from TaBrZ4 as a radical, in the gas", "Loss of Br from TaBrₙ as a radical, in the gas"], "method": {"program": "The DFT code, in Gaussian basis sets, with all electrons and scalar relativity (X2C).", "structures": "Shapes, conformers and spins were searched with the learned potential OrbMol-v2. The lowest few of each spin were then relaxed in PBE0-D3(BJ), which also gave the harmonic vibrations. That used x2c-TZVPPall on C and H, and the energies' basis on other atoms.", "energies": "Single points on those structures, each with a search for lower electronic states, in x2c-TZVPPall (quadruple zeta from K on) with added diffuse functions, and with no counterpoise correction. Open shells are unrestricted, and so is a singlet where that lowers it. Each species has the spin that is lowest in ωB97M-V, which is the main method. ωB97M(2) is a double hybrid. Its second-order term can fail badly for a partly filled d shell, above all in the first row.", "CCSD(T)": "On restricted Hartree–Fock orbitals, in x2c-TZVPPall, plus MP2's change on going to x2c-QZVPPall with added diffuse functions. Hf to Hg instead have cc-pwCVTZ-PP and cc-pwCVQZ-PP, with core potentials. The valence is correlated, with any shells just under it, and the rest is frozen. It isn't extrapolated to a complete basis.", "thermal_terms": "An ideal gas at 1 bar, of rigid rotors with PBE0-D3(BJ)'s unscaled harmonic vibrations. The entropy of modes under about 100 cm⁻¹ is damped by Grimme's formula. Only one conformer counts, so entropies and free energies of floppy molecules are rough. All the methods share these terms, and the spin–orbit shift.", "charges_and_bond_orders": "Intrinsic charges and spin populations come from the DFT code's own form of intrinsic atomic orbitals, and bond orders are Wiberg–Mayer indices in similar orbitals.", "spin_orbit_coupling": "Its shift is that of self-consistent two-component PBE0, in a triple-zeta basis with spin–orbit core potentials on heavy atoms. A light degenerate radical has its first-order lowering instead, and a free F, Cl or Br atom has its hydride's shift plus that lowering (an atom's from the DFT code's built-in PBE atom)."}, "check_against_measurements": "On 30 measured transition metals' bond enthalpies (nearly all to F, Cl or methyl, and none of them to Zr or Hf), ωB97M-V is off by a mean of 18 kJ/mol (4.8%), and passes the marks that were set beforehand. Its changes between like molecules are 23% off, and 47 of the 49 clear ones have the right sign. The other methods' mean errors are PBE0-D3(BJ) 3.7%, r²SCAN-D4 6.2%, ωB97M(2) 5.3%, CCSD(T) 3.8% on 25. CCSD(T)'s leaves out 1 case with a free Cu atom or opposed spins, withheld by a rule made after this check showed that such values can be far off.", "check_of_the_search": "Of 139 random reactions that were searched again, with 2.5 times the effort and other random starts, 0 of 263 species and 2 of 32 saddles came out over 4 kJ/mol lower. The largest fall in a barrier was 41 kJ/mol (13%). The reaction enthalpies moved by a mean of 0.1 kJ/mol (0.04%). That leaves out 1 whose repeat hadn't ended.", "products_less_reactants": {"enthalpy_at_298_K_kJ_per_mol": {"ωB97M-V": 248.7, "PBE0-D3(BJ)": 274.0, "r²SCAN-D4": 284.0, "ωB97M(2)": 275.5, "CCSD(T)": 271.6}, "agreement": "The 5 values agree on its sign. They span 35 kJ/mol, or 14% of ωB97M-V's.", "its_parts_kJ_per_mol": {"ωB97M-V electronic energy": 267.4, "spin–orbit shift": -17.1, "PBE0-D3(BJ) zero-point energy": -2.8, "heating to 298 K": 1.2}, "PBE0-D3(BJ)_entropy_at_298_K_J_per_mol_K": 145, "ωB97M-V_Gibbs_energy_at_1_bar_kJ_per_mol": {"298 K": 205, "500 K": 176, "700 K": 148}, "D3(BJ)_dispersion's_part_of_PBE0's_value_kJ_per_mol": 12.8}, "the_broken_bond_in_PBE0-D3(BJ)": {"ligand": "Br", "distances_Å": {"Ta–Br": 2.469}, "bond_order": 0.98, "relaxed_force_constant_N_per_m": 180, "ligand's_intrinsic_charge_e": -0.26, "ligand's_Bader_charge_e": -0.49, "electronic_energy_to_part_the_unrelaxed_fragments_kJ_per_mol": 368, "their_relaxation_afterwards_kJ_per_mol": {"the rest": -76, "the ligand": 0}}, "ceilings_on_the_rate": {"method": "A rough ceiling, as no path was searched: the equilibrium constant, times the rate at which the two products would rejoin if every collision of hard spheres 5 Å across did so, and at most kT/h. A barrier to rejoining, a change of spin or the need to line up makes the real rate lower, perhaps by powers of ten. It's the forward rate alone, in the high-pressure limit, so a small molecule at a reactor's pressure can be far slower, and a surface far faster. The rates aren't checked against measurements, and an error of 10 kJ/mol changes one 8-fold at 300 °C. The methods share their entropies, whose error can be tenfold too, and isn't in the spread.", "200 °C": {"log10_of_the_rate_per_s": {"ωB97M-V": -10.2, "PBE0-D3(BJ)": -13.0, "r²SCAN-D4": -14.1, "ωB97M(2)": -13.2, "CCSD(T)": -12.8}, "spread_across_methods_in_powers_of_ten": 3.9, "in_ωB97M-V": {"set_by": "the products' parting", "ΔH_kJ_per_mol": 248, "log10_of_the_prefactor_of_exp(−ΔH/RT)_per_s": 17.2}}, "300 °C": {"log10_of_the_rate_per_s": {"ωB97M-V": -5.5, "PBE0-D3(BJ)": -7.8, "r²SCAN-D4": -8.7, "ωB97M(2)": -7.9, "CCSD(T)": -7.6}, "spread_across_methods_in_powers_of_ten": 3.2, "in_ωB97M-V": {"set_by": "the products' parting", "ΔH_kJ_per_mol": 248, "log10_of_the_prefactor_of_exp(−ΔH/RT)_per_s": 17.1}}, "400 °C": {"log10_of_the_rate_per_s": {"ωB97M-V": -2.2, "PBE0-D3(BJ)": -4.1, "r²SCAN-D4": -4.9, "ωB97M(2)": -4.3, "CCSD(T)": -4.0}, "spread_across_methods_in_powers_of_ten": 2.7, "in_ωB97M-V": {"set_by": "the products' parting", "ΔH_kJ_per_mol": 247, "log10_of_the_prefactor_of_exp(−ΔH/RT)_per_s": 17.0}}}, "species": [{"species": "TaBr5", "name": "tantalum pentabromide", "formula": "Br5Ta", "spin": "singlet", "starts_relaxed": {"by the learned potential": 16, "by DFT, until clearly higher": 3}, "in_PBE0-D3(BJ)": {"bonds_to_the_centre": [{"ligand": "Br", "count": 3, "distances_Å": {"Ta–Br": 2.418}, "bond_order": 1.1, "relaxed_force_constant_N_per_m": 194, "ligand's_intrinsic_charge_e": -0.19}, {"ligand": "Br", "count": 2, "distances_Å": {"Ta–Br": 2.469}, "bond_order": 0.98, "relaxed_force_constant_N_per_m": 180, "ligand's_intrinsic_charge_e": -0.26}], "angles_degrees": {"Br–Ta–Br": [90, 120, 180]}, "centre's_charge_e": {"intrinsic": 1.09, "Bader": 2.34}, "dipole_moment_D": 0.0, "highest_filled_level_eV": -8.23, "orbital_gap_eV": 4.51, "zero_point_energy_kJ_per_mol": 11.2, "entropy_at_298_K_J_per_mol_K": 447, "strongest_harmonic_infrared_bands_[cm⁻¹,km/mol]": [[115, 3], [255, 112], [279, 110]], "atoms_Å": "Ta 0.000 0.000 0.000; Br -1.631 -1.268 -1.257; Br 1.809 -1.393 -0.939; Br 1.008 1.970 -0.974; Br -1.809 1.392 0.942; Br 0.621 -0.698 2.230"}}, {"species": "TaBr4", "name": "tantalum tetrabromide", "formula": "Br4Ta", "spin": "doublet", "⟨S²⟩_in_ωB97M-V": 0.753, "starts_relaxed": {"by the learned potential": 16, "by DFT, until clearly higher": 5}, "in_PBE0-D3(BJ)": {"bonds_to_the_centre": [{"ligand": "Br", "count": 4, "distances_Å": {"Ta–Br": 2.41}, "bond_order": 1.1, "relaxed_force_constant_N_per_m": 237, "ligand's_intrinsic_charge_e": -0.25}], "angles_degrees": {"Br–Ta–Br": [105, 120]}, "centre's_charge_e": {"intrinsic": 0.98, "Bader": 2.02}, "centre's_intrinsic_spin_population": 0.92, "dipole_moment_D": 0.0, "highest_filled_level_eV": -5.66, "orbital_gap_eV": 2.41, "zero_point_energy_kJ_per_mol": 8.4, "entropy_at_298_K_J_per_mol_K": 417, "strongest_harmonic_infrared_bands_[cm⁻¹,km/mol]": [[266, 37], [284, 105]], "atoms_Å": "Ta 0.000 0.000 0.000; Br 2.394 0.099 0.259; Br -0.332 -0.656 -2.295; Br -0.779 2.150 0.761; Br -1.283 -1.593 1.275"}}, {"species": "Br", "name": "bromine atom", "formula": "Br", "smiles": "[Br]", "spin": "doublet", "⟨S²⟩_in_ωB97M-V": 0.752}], "run_times": ["search over shapes, conformers and spins, with the learned potential OrbMol-v2, 2 runs (5 to 6 atoms): 14 to 18 s each on 4 vCPUs (AMD EPYC).", "PBE0-D3(BJ) relaxations and vibrations, in the DFT code, 2 runs (5 to 6 atoms): 958 to 3,845 s each on 8 vCPUs (AMD EPYC).", "single points in four functionals, with PBE0's charges and bond orders, in the DFT code, 2 runs (5 to 6 atoms): 97 to 376 s each on 8 vCPUs (AMD EPYC).", "PBE0-D3(BJ) relaxations and vibrations, in the DFT code (1 atoms): 7 s on 4 vCPUs (Intel Xeon).", "single points in four functionals, with PBE0's charges and bond orders, in the DFT code (1 atoms): 12 s on 4 vCPUs (Intel Xeon).", "PBE0 single points without and with spin–orbit coupling, in the DFT code (6 atoms): 10 s on 8 vCPUs (AMD EPYC).", "CCSD(T) in a triple-zeta basis, and MP2 in a quadruple-zeta one, in the DFT code (6 atoms): 249 s on 16 vCPUs (AMD EPYC).", "PBE0 single points without and with spin–orbit coupling, in the DFT code, 2 runs (2 to 5 atoms): 3 to 176 s each on 4 vCPUs (AMD EPYC).", "CCSD(T) in a triple-zeta basis, and MP2 in a quadruple-zeta one, in the DFT code, in which at least one calculation stopped for want of memory (5 atoms): 295 s on 16 vCPUs (Intel Xeon).", "CCSD(T) in a triple-zeta basis, and MP2 in a quadruple-zeta one, in the DFT code (5 atoms): 1,035 s on 32 vCPUs (AMD EPYC).", "CCSD(T) in a triple-zeta basis, and MP2 in a quadruple-zeta one, in the DFT code (1 atoms): 4 s on 4 vCPUs (AMD EPYC).", "PBE0-D3(BJ) single points of the two unrelaxed fragments, in the DFT code (5 atoms): 130 s on 4 vCPUs (AMD EPYC)."]}